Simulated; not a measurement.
{"formula": "YbAs", "space_group": "Fm-3m", "property": "relaxed structure and ground state", "method": {"name": "BLYP", "program": "dft", "in_general": "The crystal is relaxed with density functional theory in a plane-wave PAW code, using BLYP, a GGA functional, with spin. DFT starts from a learned potential's guess (PET-MAD or PET-OMat) where that lies near the starting structure, and from the starting structure too where the guess goes far. A few collinear magnetic orders are tried wherever a moment survives, and the relaxation keeps the starting symmetry unless such an order lowers it. All this is at 0 K, for perfectly ordered crystals, without zero-point energy, spin–orbit coupling, a Hubbard U or long-range dispersion forces."}, "notes": ["Yb's 4f electrons are in the valence. Functionals often place such levels poorly, and we haven't tested BLYP on them."], "values": {"volume_Å3_per_atom": 26.0, "density_g_per_cm3": 7.92, "formation_energy_eV_per_atom": -1.115, "band_gap_eV": 0.0, "magnetic_order": "none"}, "structure": {"cell": {"a": 5.925}, "sites": [["Yb", "4a", 0, 0, 0], ["As", "4b", 0.5, 0.5, 0.5]], "relaxed_in": "BLYP", "starting_structure": "a measured one from the Crystallography Open Database", "before_relaxation": {"space_group": "Fm-3m", "cell": {"a": 5.698}, "sites": [["Yb", "4a", 0, 0, 0], ["As", "4b", 0.5, 0.5, 0.5]]}}, "measured": ["Measured at an unlisted temperature: a = 5.698 Å (Wyckoff, Crystal Structures, volume 1, 1963; COD 9008770). The relaxed volume is 12.4% larger."], "notes_on_the_results": {"notes": ["Relaxed YbAs: space group Fm-3m, 2 atoms in the primitive cell, 26.00 Å³ per atom, 7.92 g/cm³", "Neighbours: Yb has 6 As at 2.96 Å [YbAs₆ octahedron]. As has 6 Yb at 2.96 Å.", "Formation energy: −1.115 eV per atom, from fcc Yb (space group Fm-3m) and grey As (space group R-3m).", "Magnetism: no moments. No lower state came from starting with parallel or opposed spins.", "Band gap (BLYP): none, so it is a metal. The density of states at the Fermi level, averaged over about 0.1 eV, is 1.63 per eV per atom."]}, "run_times": {"this_calculation": ["BLYP single point, 7 runs: from 1 s (2 atoms, 1,024 k-points, light settings) to 9 s (4 atoms, 512 k-points, spin-polarised, light settings) on 4 vCPUs (AMD EPYC), summing to 31 s.", "BLYP relaxation, 2 runs (2 atoms): 7 s (12×12×12 k-mesh, 6 steps) and 9 s (16×16×16 k-mesh, 4 steps) on 4 vCPUs (AMD EPYC).", "BLYP single point with band energies (2 atoms, 1,024 k-points, bands at 145 k-points): 2 s on 4 vCPUs (AMD EPYC).", "Together these used 3.3 vCPU-minutes."]}}